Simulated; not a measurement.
{"material": "amorphous SiO₂/largely crystalline HfO₂ with an oxide layer of 75% Tl and 25% Lu", "family": "dipole layers between amorphous silica and largely crystalline hafnia", "design": {"dopant": "Tl", "codopant": "Lu", "share": 25}, "added_cations_1e14_per_cm2": {"Lu": 1.81, "Tl": 5.44}, "method": "Learned potentials made this structure. NEP89 quenched the two films, and PET-MAD relaxed them, and then, with every mass set to 25 u, melted the middle of the stack at 5000 K, held it at 3200 K for 4.5 ps, cooled it to 1400 K in 9 ps and then to 100 K, and relaxed it. r²SCAN in our DFT code at 500 eV (PAW, Γ point, dipole correction) then relaxed it for up to 12 steps, towards 0.12 eV/Å. Atoms tagged 0 stayed where the potentials put them, and those tagged 2 moved as one body. The undoped stacks' and crystalline oxides' values were calculated beforehand in our DFT code, with the same PAW files. A threshold shift is the vacuum step of a blank, which is the same stack with a layer of HfO₂, less this stack's.", "check_against_measurements": {"summary": "This method missed its check against measured shifts twice. At first, against the stack with no layer, only three of La, Al, Y, Mg and Sc had the right sign, where four were asked. The blank was brought in after that, and Ti, Ta, Sr and three lanthanides were tried, the last with Y standing in for them in the melt. Differences between layers were then 0.32 V off (root mean square), where 0.25 was allowed and predicting no change gives 0.44. Against the blank, ten of the 11 shifts were too negative, and two of the three measured as positive weren't reproduced. The most negative shift was about twice the largest reported for it, and for the four new elements with negative measured shifts, differences were no better than predicting none. So the check supports a large change's direction, and not its size. Most measured doses are unknown, and two values are inferred from abstracts. The other elements, and the gap, thickness and energy, are unchecked.", "properties": {"threshold shift": {"bar": "missed, with differences between layers 0.32 V off, where 0.25 was allowed and predicting no change gives 0.44, and two of three measured positive shifts not reproduced", "least_change_taken_as_resolved": "0.75 V"}}}, "limits": "There is no silicon channel, gate metal or fixed charge, and the layer was put at the interface by hand. The potentials have no explicit long-range electrostatics. PET-MAD's energies favour large dipoles more than r²SCAN's do, so it probably exaggerates differences between layers. The slab's free faces can set its gap. The melt's height is fixed by an assumed volume for each oxide, which the added thickness mostly repeats.", "zero_of_the_shifts": "The blank only adds HfO₂ to HfO₂, which should shift nothing, yet its vacuum step lies 0.26 ± 0.05 V from that of the stack with no layer, for an unknown cause. So the zero of these shifts is unsure by about that much, and those from the blank were mostly more negative than the measured ones.", "cells": 125, "threshold_shift_V": {"mean": -0.872, "standard_error": 0.071}, "added_thickness_angstrom": {"mean": 2.619, "standard_error": 0.025}, "slab_gap_r2SCAN_plus_HSE06_opening_eV": {"mean": 3.907, "standard_error": 0.047}, "energy_per_cation_from_crystalline_oxide_eV": {"mean": -0.392, "standard_error": 0.037}, "single_cells_shifts_V": [0.12, -1.29, -1.28, -1.0, -1.04, -1.53, -2.73, -0.25, -1.23, -0.49, -1.91, -1.51, -1.16, -0.3, -0.54, -2.32, -1.05, -0.44, -1.39, -1.84, -0.48, -2.2, -0.44, -0.33, 0.37, -0.78, -1.28, -0.91, -0.06, -1.23, -1.75, -0.96, -0.25, -0.22, -1.26, 0.03, -1.6, -0.1, -0.66, -0.65, -1.37, -1.68, 0.03, -0.09, -0.54, 0.24, -0.85, -0.71, 1.24, -0.66, -0.1, -0.2, -0.52, -1.08, -1.43, -1.53, 0.58, -0.45, -0.06, -0.64, 0.13, -0.19, -1.27, -0.01, -0.92, -1.96, -0.16, -1.36, -0.76, -0.82, 0.19, -0.45, -0.5, -2.02, -2.97, -1.57, -0.58, -1.11, -0.47, -0.33, -1.31, -1.33, -1.66, -0.25, 0.38, -2.51, -0.61, -1.13, -0.92, 0.36, -1.02, -0.41, -0.57, -0.09, -0.98, -1.52, -1.65, -0.62, -2.31, 0.55, -3.07, -0.82, -0.68, -0.49, -0.92, -0.57, -2.11, -0.14, -2.97, -0.47, -0.57, -0.61, -0.81, -1.31, -0.81, -2.99, -0.73, -1.19, -1.2, 0.48, -0.94, -1.42, -0.43, -0.34, -1.44], "report": "Means over 125 cells, each ± its standard error. Learned potentials melted, quenched and relaxed them, and r²SCAN relaxed their middles further.\nLeft out: 2 because an atom of the melt reached an outer face; 1 because the gap was under 0.2 eV.\nThreshold shift from the blank: −0.87 ± 0.07 V. Single cells scatter by 0.80 V, with quartiles of −1.31, −0.78 and −0.34 V.\nThat is a dipole of −0.32 ± 0.03 D for each added cation, counted positive where the hafnia's side is positive.\nFrom the stack with no layer, the shift would be −0.61 ± 0.08 V. The check against measurements didn't settle which zero is better.\nFormal ionic charges on the same atoms, with no electronic screening, would give −3.21 ± 0.44 V from the blank.\nIn 3 of the cells, HSE06 at fixed atoms moves the shift by −0.05 ± 0.00 V. That isn't included.\nNo measured shift was compared for Lu.\nNo measured shift was compared for Tl.\nLu: effective coordination number 4.9, with Lu–O bonds of 2.18 Å. Of its oxygens, 39% also bind Si and 65% Hf. Its depths have a standard deviation of 1.9 Å.\nTl: effective coordination number 3.6, with Tl–O bonds of 2.64 Å. Of its oxygens, 50% also bind Si and 59% Hf. Its depths have a standard deviation of 2.0 Å.\nAgainst the stack with no layer, Si–O–Si bridges change by +0.1 ± 0.2 a cell, and oxygens on just one Si by −0.2 ± 0.4. Against the blank, whose HfO₂ itself opens about two bridges, they change by +2.2 ± 0.2 and −4.3 ± 0.4.\nThickness added to the stack with no layer: +2.62 ± 0.03 Å. The melt was held 2.55 Å taller, by an assumed 35.2 Å³ for each added cation with its oxygen, so this thickness mostly repeats an input.\nGap of the whole slab: 3.91 ± 0.05 eV, against 5.09 in the blank. It is r²SCAN's mean of 3.22 eV, plus the 0.68 eV that HSE06 adds in 3 of the cells.\nIn r²SCAN the highest filled state lies 67% on O, 28% on Tl, with 9% in the two unmelted outer layers. In r²SCAN the lowest empty state lies 49% on Tl, 36% on O, 10% on Hf, with 11% in the two unmelted outer layers. A state's shares are as our DFT code divides it among the atoms, and another division would give other shares.\nEnergy to take in a cation from Lu₂O₃ (space group 206, relaxed in r²SCAN in VASP) and Tl₂O (space group 166, at its PBEsol structure): −0.39 ± 0.04 eV. It includes what the fast quench leaves in the glass.\nr²SCAN's root mean square force on the melted atoms was 0.21 eV/Å before it relaxed them. The largest force left in a cell has a median of 0.11 eV/Å, and is at most 1.79.", "run_times": ["melt and quench of 2 cells with the learned potential PET-MAD, 64 runs (158 atoms): 1,978 to 5,809 s each on 4 vCPUs (AMD EPYC, Intel Xeon).", "r²SCAN relaxation in our DFT code, 126 runs (158 atoms): 113 to 1,008 s each on 16 vCPUs (AMD EPYC, Intel Xeon).", "HSE06 single point in our DFT code, 3 runs (158 atoms): 393 to 486 s each on 16 vCPUs (AMD EPYC)."]}